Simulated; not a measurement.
{"formula": "BaIn2", "space_group": "Imma", "property": "Bader charges", "method": {"name": "r²SCAN, with Bader's analysis of the density", "program": "our DFT code", "known_error": "In our tests on over 100 crystals, our DFT code's and VASP's mean charges of an element differed by 0.01 e in the median, and by about 0.3 e at most, in perchlorates, where our DFT code's match a calculation with all the electrons."}, "notes": ["A Bader charge is not an oxidation state: in a salt it's usually smaller, and in an alloy it also counts how the atoms share the space.", "Our own script averages the atoms' charges, and gives any maximum of the density on a bond between two like atoms of a non-metal or metalloid to those atoms.", "Electrons between the atoms, as in an electride, count as an atom's unless the density has a maximum there."], "caution": "The crystal's structure or ground state is in some doubt; see the notes after the results.", "structure": {"cell": {"a": 5.282, "b": 8.609, "c": 8.602}, "sites": [["Ba", "4e", 0, 0.25, 0.0479], ["In", "8h", 0, 0.0686, 0.661]], "relaxed_in": "r²SCAN", "starting_structure": "a calculated one from the Materials Project"}, "values": {"mean_charges_e": {"Ba": 1.17, "In": -0.59}, "mean_basin_volumes_Å3": {"Ba": 30.3, "In": 33.7}}, "ground_state": {"method": "r²SCAN", "program": "our DFT code", "energy_above_hull_meV_per_atom": 0, "magnetic_order": "none"}, "notes_on_the_results": {"notes": ["The remaining notes are on the crystal's structure and ground state.", "Learned potentials relaxed some other structures of this formula and put them higher, and DFT didn't calculate them, so one may still be lower."]}, "run_times": {"this_property": ["Our DFT code, r²SCAN single point with Bader charges (6 atoms, 500 k-points): 16 s on 4 vCPUs (AMD EPYC)."]}}